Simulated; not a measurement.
{"formula": "Sc2HfTe4", "space_group": "C2/m", "property": "plasma frequency and Fermi velocity", "method": {"name": "r²SCAN+rVV10", "program": "The DFT code and BoltzTraP2 26.3.1", "known_error": "In our tests on 28 metals, its plasma frequencies missed the measured ones by 13% in the median and were mostly too high, most of all in the magnets Fe and FeSn, at 1.7 and 2.6 times the measured."}, "notes": ["BoltzTraP2 interpolated the bands from 296 irreducible k-points. The sums over the Fermi surface are at 300 K, without spin–orbit coupling. The plasma frequency is Drude's, unscreened. All electrons are taken to have one mean free path λ, which isn't calculated. Correlations that make electrons heavier are left out."], "structure": {"cell": {"a": 14.907, "b": 4.108, "c": 7.251, "beta": 118.76}, "sites": [["Sc", "4i", 0.2484, 0, 0.2252], ["Hf", "2a", 0, 0, 0], ["Te", "4i", 0.1154, 0, 0.7773], ["Te", "4i", 0.3747, 0, 0.7019]], "relaxed_in": "r²SCAN+rVV10", "starting_structure": "a calculated one from the Alexandria database"}, "values": {"plasma_frequency_eV": 1.52, "rms_fermi_velocity_1e5_m_per_s": 3.36, "resistivity_times_mean_free_path_1e-16_ohm_m2": 73.2, "lowest_plasma_frequency_eV": 1.44, "highest_plasma_frequency_eV": 1.6, "resistivity_times_mean_free_path_along_best_axis_1e-16_ohm_m2": 66.2, "resistivity_times_mean_free_path_along_worst_axis_1e-16_ohm_m2": 79.6}, "ground_state": {"method": "r²SCAN+rVV10", "program": "dft", "energy_above_hull_meV_per_atom": 24, "magnetic_order": "none"}, "notes_on_the_results": {"notes": ["The plasma frequency is 1.60 eV normal to the bc plane, 1.53 along b and 1.44 along c, with a root mean square of 1.52. On their own k-mesh, these sums have 0.22 states per eV and atom at the Fermi level.", "The resistivity times λ is 66.2 × 10⁻¹⁶ Ω m² normal to the bc plane, 75.3 along b and 79.6 along c, with a harmonic mean of 73.2."]}, "run_times": {"this_property": ["r²SCAN+rVV10 single point with band energies, 3 runs (7 atoms, 240 k-points): from 10 s (bands at 112 k-points) to 17 s (bands at 320 k-points) on 16 vCPUs (AMD EPYC), summing to 41 s.", "BoltzTraP2, band interpolation and Boltzmann transport, 2 runs (7 atoms, 4 bands): 3 s (112 irreducible k-points) and 4 s (296 irreducible k-points) on 4 vCPUs (AMD EPYC).", "Together these used 11 vCPU-minutes."]}}